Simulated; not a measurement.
{"formula": "Hf2TiC3", "space_group": "P-3m1", "property": "phonon spectrum", "method": {"name": "harmonic phonons by finite displacements in r²SCAN", "program": "The DFT code for the forces and phonopy 4.13 for the interpolation, with our own scripts for the force constants and sums", "known_error": "In our tests on crystals that r²SCAN makes metals without moments, the entropy at 298 K was typically 2% from the measured one and at worst 13% too low (13 crystals), the highest optical frequency at Γ, without any longitudinal shift, typically 4% and at worst 14% (14), and the zone's boundary wasn't tested."}, "notes": ["The force constants are from frozen waves at 8 distinct wavevectors, on a superlattice that is at least 12 Å across.", "The electrons are smeared by 0.15 eV, which weakens any anomaly that comes from the Fermi surface.", "The sums over the modes are given whether or not the crystal survives to each temperature, and leave out anharmonicity, thermal expansion and the electrons' part.", "The k-points can move a metal's low modes far: in our tests a denser mesh raised one by half in one metal, and made a large imaginary one real in another.", "An instability that the Fermi surface causes between the calculated wavevectors could be missed, as could a weak one to a uniform strain.", "The Debye temperature is that of a Debye spectrum with the same mean frequency, and can lie far from the usual one, which rests on the sound waves.", "The dispersion's lines are in the reciprocal axes of the conventional cell, and run from Γ up to the wave that doubles the primitive cell. A point with * is interpolated, which is least sure for the lowest branches, and can make a real mode imaginary.", "The values leave out spin–orbit coupling."], "values": {"has_imaginary_modes": false, "highest_frequency_cm-1": 713, "optical_frequencies_at_gamma_cm-1": [120, 120, 184, 184, 211, 326, 444, 444, 458, 526, 526, 533, 533, 672, 689], "frequencies_at_zone_boundary_cm-1": {"A": [72, 72, 94, 94, 115, 154, 184, 184, 344, 450, 450, 478, 478, 540, 540, 556, 556, 713], "L": [138, 144, 156, 165, 210, 215, 223, 285, 353, 505, 518, 546, 559, 563, 578, 605, 622, 713], "M": [148, 148, 150, 152, 199, 215, 236, 282, 348, 491, 495, 530, 555, 555, 590, 593, 673, 688]}, "dispersion_cm-1": {"(ζ, 0, 0)": {"ζ = 0": [0, 0, 0, 120, 120, 184, 184, 211, 326, 445, 445, 458, 526, 526, 533, 533, 672, 689], "ζ = 1/8*": [61, 64, 99, 125, 134, 184, 189, 223, 327, 449, 468, 506, 514, 527, 552, 557, 665, 679], "ζ = 1/4": [103, 108, 137, 158, 166, 183, 201, 259, 326, 466, 500, 510, 539, 557, 569, 618, 642, 676], "ζ = 3/8*": [132, 136, 149, 158, 191, 211, 218, 282, 336, 488, 511, 514, 541, 568, 570, 609, 671, 685], "ζ = 1/2": [148, 148, 150, 152, 199, 215, 236, 282, 348, 491, 495, 530, 555, 555, 590, 593, 673, 688]}, "(ζ, ζ, 0)": {"ζ = 0": [0, 0, 0, 120, 120, 184, 184, 211, 326, 445, 445, 458, 526, 526, 533, 533, 672, 689], "ζ = 1/6*": [110, 124, 150, 160, 171, 189, 219, 269, 320, 481, 508, 531, 545, 567, 574, 633, 650, 652], "ζ = 1/4": [137, 155, 160, 178, 190, 215, 259, 307, 308, 522, 540, 541, 569, 581, 590, 635, 638, 677], "ζ = 1/3*": [149, 149, 176, 193, 193, 217, 288, 306, 306, 549, 549, 552, 577, 580, 580, 654, 664, 664], "ζ = 1/2": [148, 148, 150, 152, 199, 215, 236, 282, 348, 491, 495, 530, 555, 555, 590, 593, 673, 688]}, "(0, 0, ζ)": {"ζ = 0": [0, 0, 0, 120, 120, 184, 184, 211, 326, 445, 445, 458, 526, 526, 533, 533, 672, 689], "ζ = 1/8*": [22, 22, 35, 118, 118, 184, 184, 205, 329, 445, 445, 463, 514, 514, 542, 542, 653, 699], "ζ = 1/4*": [43, 43, 68, 111, 111, 184, 184, 190, 336, 446, 446, 478, 498, 498, 550, 550, 620, 708], "ζ = 3/8*": [62, 62, 98, 102, 102, 169, 184, 184, 342, 448, 448, 484, 484, 504, 554, 554, 580, 712], "ζ = 1/2": [72, 72, 94, 94, 115, 154, 184, 184, 344, 450, 450, 478, 478, 540, 540, 556, 556, 713]}}, "density_of_states": {"bin_width_cm-1": 40, "percent_of_modes": [0, 1, 4, 15, 11, 8, 3, 4, 5, 0, 0, 3, 8, 13, 12, 4, 8, 3]}, "mean_frequency_cm-1": 385, "mean_frequency_by_element_cm-1": {"Hf": 165, "Ti": 273, "C": 568}, "debye_temperature_of_the_mean_frequency_K": 738, "widest_gap_cm-1": 91, "branch_groups": [{"branches": 9, "range_cm-1": [0, 353], "kinetic_energy_percent": {"Hf": 66, "Ti": 32}}, {"branches": 9, "range_cm-1": [444, 713], "kinetic_energy_percent": {"C": 99}}], "zero_point_energy_meV_per_atom": 71.5, "vibrational_free_energy_meV_per_atom": {"50 K": 71, "100 K": 70, "200 K": 62, "298 K": 48, "600 K": -32, "1000 K": -193}, "vibrational_entropy_J_per_K_mol_atoms": {"50 K": 0.8, "100 K": 3.9, "200 K": 11.1, "298 K": 17.7, "600 K": 32.3, "1000 K": 44.4}, "isochoric_heat_capacity_J_per_K_mol_atoms": {"50 K": 2.3, "100 K": 7.1, "200 K": 14.1, "298 K": 18.4, "600 K": 22.9, "1000 K": 24.2}, "isochoric_specific_heat_at_298_K_J_per_g_K": 0.25, "mean_on_site_force_constant_N_per_m": {"Hf": 318, "Ti": 227, "C": 233}, "rms_displacement_along_one_axis_at_298_K_Å": {"Hf": 0.045, "Ti": 0.055, "C": 0.058}, "rms_displacement_along_one_axis_at_0_K_Å": {"Hf": 0.025, "Ti": 0.038, "C": 0.051}, "rms_displacement_by_axis_at_298_K_Å": {"Hf": {"c": 0.047, "perpendicular to c": 0.044}, "Ti": {"c": 0.05, "perpendicular to c": 0.057}, "C": {"c": 0.058, "perpendicular to c": 0.058}}}, "structure": {"cell": {"a": 3.217, "c": 7.85}, "sites": [["Hf", "2d", "1/3", "2/3", 0.3276], ["Ti", "1a", 0, 0, 0], ["C", "1b", 0, 0, 0.5], ["C", "2d", "1/3", "2/3", 0.8436]], "relaxed_in": "r²SCAN", "starting_structure": "a calculated one from the Open Quantum Materials Database"}, "ground_state": {"method": "r²SCAN", "program": "dft", "energy_above_hull_meV_per_atom": 40, "magnetic_order": "none"}, "notes_on_the_results": {"notes": ["The zone's boundary is listed only where a wave doubles the cell. The softest mode there has 96% of its kinetic energy on Hf, and moves the atoms mostly perpendicular to c. Hf moves furthest."]}, "run_times": {"this_property": ["r²SCAN single point (6 atoms, 2,048 k-points): 29 s on 4 vCPUs (Intel Xeon).", "r²SCAN single point, 47 runs: from 15 s (6 atoms, 2,048 k-points) to 4.7 min (24 atoms, 512 k-points) on 16 vCPUs, summing to 72 min.", "phonopy, phonon spectrum and thermal properties from given force constants (6 atoms): 3 s on 4 vCPUs (AMD EPYC).", "phonopy, phonon density of states from given force constants (6 atoms): 2 s on 4 vCPUs (AMD EPYC).", "phonopy, phonon dispersion from given force constants (6 atoms): 2 s on 4 vCPUs (AMD EPYC).", "Together these used 19 vCPU-hours."]}}